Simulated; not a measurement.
{"formula": "Sc4Ir2Zn", "space_group": "R-3m", "property": "optical response and colour of a metal", "method": {"name": "r²SCAN", "program": "dft", "known_error": "In our tests on 21 metals, its reflectance near 633 nm missed the measured one by 4 percentage points in the median, but by 19 to 28 in copper, TiN and AuAl₂, and in an earlier test by 38 in VN."}, "notes": ["The spectrum is that of independent particles, without local fields or spin–orbit coupling. The free electrons' damping isn't calculated, but taken as 0.1 eV. The transitions between bands are smeared by 0.1 eV, and their lifetimes, which would smooth peaks and dips, are left out.", "A reflectance is a flat surface's at normal incidence, and the colour is that of its mirror reflection in daylight. They and ε are means over polarisations. The film is free-standing and has that mean ε, and the sunlight is AM1.5G. The sphere is far smaller than the wavelength, and a value for a range is a mean over photon energy. The dip is the lowest clear local minimum from 390 to 750 nm, and its place is only rough.", "The lowest plasmon is taken as the first energy at which ε₁ rises through zero with an ε₂ under 2, or under 5 if that zero is sharp. The strongest peak of energy loss can lie far higher. Over 8 eV ε₁ often grazes zero, so the plasmon can be many eV wide, and another zero could have counted. Its energy hasn't been tested against measurement."], "structure": {"cell": {"a": 4.582, "c": 21.922}, "sites": [["Sc", "6c", 0, 0, 0.1296], ["Sc", "6c", 0, 0, 0.381], ["Ir", "6c", 0, 0, 0.2532], ["Zn", "3a", 0, 0, 0]], "relaxed_in": "r²SCAN", "starting_structure": "a calculated one from the Alexandria database"}, "values": {"unscreened_plasma_energy_of_free_electrons_eV": 3.78, "least_unscreened_plasma_energy_over_polarisations_eV": 3.55, "polarisation_of_plasmon_and_onset": "none, as they are those of the mean ε", "lowest_plasmon_eV": 13.25, "interband_onset_eV": null, "reflectance_percent": {"450 nm": 38, "550 nm": 42, "633 nm": 47, "650 nm": 47}, "permittivity_at_633_nm": {"ε1": 2.0, "ε2": 15}, "dip_in_reflectance": {"wavelength_nm": 450, "reflectance_percent": 38}, "interband_ε2": {"0.5 eV": 39, "0.75 eV": 29, "1 eV": 21, "1.25 eV": 20, "1.5 eV": 17, "2 eV": 15, "3 eV": 12, "5 eV": 9.8}, "colour_CIELAB": {"L*": 72, "a*": 1, "b*": 6, "C*": 6}, "sunlight_absorbed_by_an_opaque_piece_percent": 50, "daylight_through_a_10_nm_film_percent": 33, "width_of_hyperbolic_range_eV": 0.0, "absorption_of_a_small_sphere_in_water_um2_per_um3": {"400 to 700 nm": 16, "700 to 1350 nm": 7.2}, "mean_interband_ε2_from_800_to_2500_nm": 24}, "ground_state": {"method": "r²SCAN", "program": "dft", "energy_above_hull_meV_per_atom": 15, "magnetic_order": "none"}, "notes_on_the_results": {"notes": ["The free electrons' plasma energy is 3.78 eV (3.9 across c and 3.6 along c). The mean ε₁ first rises through zero at 1.12 eV, but with an ε₂ of 21 that is too damped to count as a plasmon. The lowest zero that is sharp, or has little loss, is the plasmon at 13.25 eV.", "Up to 8 eV, the mean ε₂ of the transitions between bands has a local peak of 13 at 4.4 eV. It is already over 1 at 0.3 eV, the lowest energy that is looked at, so no onset is given. A clear window, in which it stays under 1 just above the plasmon, is looked for only where the plasmon lies under 5 eV.", "At 633 nm, by axis, ε is 3.3 + 14i across c and −0.51 + 17i along c. Depending on the polarisation, it reflects 45% across c and 52% along c, a contrast of 7 points.", "The absorption of a small sphere of it in water has no strong, clear peak between 0.5 and 5 eV, but rises to 52 μm² per μm³ by 5 eV. The sphere's plasmon needs ε₁ near −3.5 and a small ε₂.", "From 1.05 eV to 1.43 eV, ε₁ is negative for one polarisation and positive for another, and that is the widest of several such stretches. But to count as hyperbolic it has to be larger in size than ε₂ in both, and no such range is 0.05 eV wide. Within that stretch it comes nearest at 1.20 eV, where ε is 2.9 + 20i across c and −3.5 + 23i along c."]}, "run_times": {"this_property": ["r²SCAN single point with independent-particle optics (7 atoms, 500 k-points, 116 bands, k·p interpolation between the k-points): 50 s on 4 vCPUs (AMD EPYC)."]}}